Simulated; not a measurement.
{"formula": "KEuP4O12", "space_group": "P2_1/c", "property": "a calculation that gave no result", "of": {"calculation": "magnetocrystalline anisotropy", "settings": {"functional": "r2SCAN", "self-consistent": true}}, "method": {"name": "magnetocrystalline anisotropy, for the crystal as relaxed in r²SCAN", "program": "dft"}, "notes": ["The remaining notes are on the crystal's structure and ground state.", "r²SCAN puts Eu's filled 4f levels too high, which narrows the gap of a compound of divalent Eu or closes it, and its volume can be 5% too small. It also binds trivalent Eu too weakly, by about 0.6 eV for each Eu atom beyond its usual error, in our test against measurement.", "Beside the open 4f shell of trivalent Ce, Eu or Yb, the gap in r²SCAN usually opens at the 4f levels, and was 4 to 8 times too narrow in our tests on five oxides.", "r²SCAN can choose the wrong magnetic order, or give one to a crystal that really has none."], "caution": "The crystal's structure or ground state is in some doubt; see the notes after the results.", "structure": {"cell": {"a": 10.441, "b": 9.019, "c": 12.782, "beta": 125.74}, "sites": [["K", "4e", 0.2551, 0.0712, 0.045], ["Eu", "4e", 0.3147, 0.7272, 0.8135], ["P", "4e", 0.0175, 0.0231, 0.2664], ["P", "4e", 0.1971, 0.6038, 0.0179], ["P", "4e", 0.3173, 0.1702, 0.3575], ["P", "4e", 0.3843, 0.0958, 0.739], ["O", "4e", 0.0349, 0.5468, 0.8901], ["O", "4e", 0.0596, 0.5878, 0.7044], ["O", "4e", 0.142, 0.5913, 0.3155], ["O", "4e", 0.1469, 0.1535, 0.3298], ["O", "4e", 0.1621, 0.7059, 0.0897], ["O", "4e", 0.2609, 0.0525, 0.5915], ["O", "4e", 0.2728, 0.2083, 0.7491], ["O", "4e", 0.3022, 0.6548, 0.9824], ["O", "4e", 0.3612, 0.0318, 0.3218], ["O", "4e", 0.4214, 0.2381, 0.4875], ["O", "4e", 0.4242, 0.5357, 0.3236], ["O", "4e", 0.4832, 0.6809, 0.7445]], "relaxed_in": "r²SCAN", "starting_structure": "a measured one from the Crystallography Open Database"}, "ground_state": {"method": "r²SCAN", "program": "dft", "energy_above_hull_meV_per_atom": 0, "magnetic_order": "ferromagnetic", "kind_of_order_is_decided_in_this_method": false}, "notes_on_the_results": {"notes": ["The anisotropy is not settled, since the spins' response to spin–orbit coupling comes out unstable. An unstable response may be the method's fault, or the calculated collinear order may be no minimum.", "The remaining notes are on the crystal's structure and ground state.", "Its Eu has a moment of about 6 μB, which marks it as trivalent, or nearly so. The real trivalent ion has no moment in its ground state, since its orbital moment, which is left out here, cancels its spin. r²SCAN also puts its one empty majority-spin 4f level at or just above the Fermi level, which closes any real gap or makes it far too narrow.", "The magnetic order is undecided, since the lowest states are too close to rank with confidence."]}, "run_times": {"this_calculation": ["r²SCAN single point with force-theorem magnetic anisotropy, stopped by an error, 2 runs (72 atoms, 3×3×3 k-mesh, spin-polarised): 15 to 25 min each on 16 vCPUs (Intel Xeon).", "r²SCAN single point with force-theorem magnetic anisotropy, stopped by an error (72 atoms, 3×3×3 k-mesh, spin-polarised): 8.4 min on 32 vCPUs (Intel Xeon).", "Together these used 15 vCPU-hours."]}}